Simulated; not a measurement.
{"material": "amorphous SiO₂/largely crystalline HfO₂ with an oxide layer of 50% Ca and 50% Pr", "family": "dipole layers between amorphous silica and largely crystalline hafnia", "design": {"dopant": "Pr", "codopant": "Ca", "share": 50}, "added_cations_1e14_per_cm2": {"Ca": 3.63, "Pr": 3.63}, "method": "Learned potentials made this structure. NEP89 quenched the two films, and PET-MAD relaxed them, and then, with every mass set to 25 u, melted the middle of the stack at 5000 K, held it at 3200 K for 4.5 ps, cooled it to 1400 K in 9 ps and then to 100 K, and relaxed it. r²SCAN in our DFT code at 500 eV (PAW, Γ point, dipole correction) then relaxed it for up to 12 steps, towards 0.12 eV/Å. Atoms tagged 0 stayed where the potentials put them, and those tagged 2 moved as one body. The undoped stacks' and crystalline oxides' values were calculated beforehand in our DFT code, with the same PAW files. A threshold shift is the vacuum step of a blank, which is the same stack with a layer of HfO₂, less this stack's. The learned potential is poor for open 4f shells, so it melted La in place of Pr, and only the DFT relaxation tells the two apart. There Pr is trivalent, with its 4f electrons held in the core, so their levels are left out of the gap.", "check_against_measurements": "This method missed its check: for six elements, differences between mean shifts were 0.32 V off, where 0.25 was allowed and predicting no change gives 0.44. That supports a large change's direction, and not its size. The other quantities are unchecked. No measured shift was compared for Ca. No measured shift was compared for Pr.", "limits": "There is no silicon channel, gate metal or fixed charge, and the layer was put at the interface by hand. The potentials have no explicit long-range electrostatics. PET-MAD's energies favour large dipoles more than r²SCAN's do, so it probably exaggerates differences between layers. The slab's free faces can set its gap. The melt's height is fixed by an assumed volume for each oxide, which the added thickness mostly repeats.", "note": "This is one small glass. Its step scatters from glass to glass by 0.6 to 1.2 V, depending on the layer, so only the mean of many is a prediction. A state's shares are as our DFT code divides it among the atoms, and another division would give other shares.", "caution": "Some of these results are doubtful; see the notes after them.", "zero_of_the_shifts": "The blank only adds HfO₂ to HfO₂, which should shift nothing, yet its vacuum step lies 0.26 ± 0.05 V from that of the stack with no layer, for an unknown cause. So the zero of these shifts is unsure by about that much, and those from the blank were mostly more negative than the measured ones.", "threshold_shift_of_all_cells_V": {"mean": -0.807, "standard_error": 0.086, "cells": 125, "mean_from_the_stack_with_no_layer": -0.549}, "r2SCAN": {"vacuum_step_hafnia_less_silica_eV": -0.344, "slab_gap_eV": 4.167, "highest_filled_state_shares": {"Si": 0.0, "O": 0.94, "Hf": 0.04, "Ca": 0.01, "Pr": 0.01}, "lowest_empty_state_shares": {"Si": 0.08, "O": 0.58, "Hf": 0.02, "Ca": 0.03, "Pr": 0.29}, "threshold_shift_V": -1.961, "largest_force_left_eV_per_angstrom": 0.721, "dopants": {"Ca": {"effective_coordination_number": 5.4, "oxygen_bond_angstrom": 2.334, "share_of_its_oxygens_on_Si": 0.5, "share_of_its_oxygens_on_Hf": 0.5}, "Pr": {"effective_coordination_number": 4.86, "oxygen_bond_angstrom": 2.382, "share_of_its_oxygens_on_Si": 0.53, "share_of_its_oxygens_on_Hf": 0.42}}, "Si_O_Si_bridges": 41, "oxygens_on_one_Si": 14, "O_O_bonds": 0}, "structure_from_the_learned_potentials": {"cell_angstrom": [10.5, 10.5, 29.0], "elements": "Si O Si Si Si O O Si O O Si O O O O O Si O Si O O O O Si O Si Si O O O O Si O O O Si Si Si O O O Si Si Si Si O Si O O O O O O Si O O Si O O O O O O O O O Si O O Si O O Hf Hf O O O O Hf O Hf O O O O O O O Hf O O O O Hf Hf O O O Hf Hf O O Hf Hf O O O Hf O O O O O O O Hf Hf O Hf O O O O O O O O Hf O Hf O Hf Hf O O Hf O Hf O Hf O Hf Hf O O Ca O Ca O O O O Ca Pr Pr O O O Pr O Ca Pr", "tags": "000101000001100001110101011000110100001110110110101011000011010011101011212221211122111211212222122122212211221122212211112211121211211221221111111111111111111111", "positions_angstrom": [[4.517, 4.554, 6.143], [3.075, 4.313, 6.837], [4.161, 9.939, 6.16], [7.701, 8.535, 14.857], [8.043, 7.101, 6.226], [4.164, 0.564, 10.205], [4.951, 3.144, 5.487], [3.866, 0.668, 8.641], [1.1, 3.578, 8.503], [8.564, 9.489, 8.592], [5.426, 1.963, 6.504], [7.234, 0.378, 10.426], [0.376, 2.065, 13.451], [9.339, 2.092, 8.232], [1.422, 2.11, 6.396], [8.844, 5.83, 5.63], [1.598, 0.598, 6.977], [6.892, 8.185, 10.377], [4.183, 1.188, 11.722], [9.053, 9.209, 11.155], [9.036, 8.365, 6.288], [2.823, 6.763, 11.291], [6.899, 2.22, 7.069], [6.586, 6.65, 10.853], [2.257, 0.732, 8.455], [3.902, 6.737, 12.584], [7.868, 9.459, 10.031], [7.51, 6.721, 7.724], [4.508, 1.939, 7.858], [8.569, 0.456, 6.335], [0.94, 6.575, 16.225], [0.177, 9.215, 11.198], [5.689, 4.797, 7.25], [0.926, 8.353, 10.0], [2.621, 10.382, 5.941], [6.006, 6.187, 8.022], [9.541, 4.578, 6.345], [8.461, 1.982, 6.85], [4.346, 10.158, 15.121], [5.863, 5.898, 9.589], [7.963, 5.767, 11.096], [9.264, 9.726, 7.124], [1.277, 7.115, 11.065], [5.593, 5.058, 16.834], [1.624, 3.633, 6.95], [2.737, 1.372, 12.388], [1.252, 0.858, 12.875], [5.227, 0.574, 5.689], [8.541, 7.306, 14.379], [0.638, 4.596, 6.086], [0.251, 5.889, 10.825], [5.017, 7.252, 7.302], [0.608, 0.22, 11.47], [4.82, 9.43, 13.798], [9.304, 4.631, 7.979], [4.519, 5.859, 5.152], [5.155, 7.275, 5.675], [0.322, 10.137, 7.169], [0.633, 8.038, 12.297], [3.884, 8.261, 13.199], [6.736, 7.377, 5.291], [2.189, 8.852, 18.053], [4.384, 8.617, 5.254], [4.37, 9.854, 7.8], [9.531, 4.646, 12.921], [9.49, 3.702, 10.388], [9.462, 5.076, 11.42], [8.979, 3.137, 5.828], [8.61, 9.948, 14.569], [10.008, 3.449, 8.864], [5.66, 3.902, 18.11], [3.218, 2.341, 15.998], [3.726, 2.945, 22.327], [2.088, 4.733, 19.828], [8.969, 1.534, 21.842], [3.728, 1.573, 23.802], [1.979, 4.063, 22.025], [5.437, 8.394, 18.329], [0.227, 2.948, 22.323], [1.805, 3.67, 18.173], [5.464, 10.004, 19.661], [0.192, 3.826, 20.183], [5.475, 1.534, 21.841], [3.724, 6.833, 23.773], [0.137, 9.215, 16.371], [8.928, 3.517, 18.191], [7.171, 0.581, 19.917], [1.981, 9.32, 22.013], [5.52, 4.724, 20.027], [5.453, 6.538, 12.001], [7.227, 4.393, 23.846], [1.696, 6.436, 18.865], [3.723, 4.391, 23.848], [0.23, 8.203, 22.294], [5.475, 5.541, 23.411], [8.975, 4.06, 22.031], [0.236, 0.795, 20.009], [3.732, 9.629, 23.832], [8.98, 0.278, 23.419], [0.377, 7.61, 17.799], [5.474, 4.061, 22.036], [0.229, 4.393, 23.84], [7.229, 8.2, 22.298], [7.23, 2.052, 18.395], [0.226, 6.833, 23.765], [5.472, 6.788, 21.819], [5.072, 0.115, 12.64], [8.846, 4.794, 19.68], [5.484, 9.318, 22.016], [1.979, 6.793, 21.815], [1.846, 0.952, 18.222], [7.06, 5.906, 19.633], [7.224, 1.575, 23.803], [0.231, 9.63, 23.832], [0.229, 1.574, 23.793], [9.042, 10.071, 19.964], [3.731, 8.2, 22.295], [7.224, 6.833, 23.774], [9.014, 10.432, 16.577], [7.587, 1.63, 16.319], [3.649, 8.501, 20.221], [9.315, 6.413, 18.549], [8.971, 6.789, 21.816], [7.233, 9.63, 23.837], [5.33, 4.143, 15.548], [3.737, 3.445, 20.253], [9.024, 8.983, 18.24], [1.978, 5.541, 23.404], [7.316, 8.568, 20.163], [7.224, 2.947, 22.329], [10.43, 1.567, 16.41], [7.425, 7.547, 18.275], [8.976, 5.541, 23.406], [0.265, 8.716, 20.173], [3.936, 5.852, 19.741], [5.482, 0.279, 23.42], [1.982, 1.536, 21.84], [0.24, 2.206, 18.393], [8.979, 9.318, 22.014], [1.982, 0.279, 23.418], [7.444, 8.783, 16.439], [1.95, 10.088, 19.796], [3.598, 7.413, 18.511], [6.811, 6.08, 16.965], [3.757, 0.466, 19.937], [0.185, 7.903, 14.523], [4.176, 5.926, 17.057], [5.365, 1.783, 15.577], [8.969, 0.971, 18.386], [6.358, 8.848, 13.921], [7.731, 2.201, 12.829], [7.212, 3.352, 20.19], [7.57, 0.015, 12.705], [7.019, 2.736, 10.847], [2.124, 0.185, 16.02], [5.549, 0.961, 18.03], [3.376, 5.694, 13.65], [4.997, 2.558, 11.645], [2.788, 4.584, 15.607], [1.375, 10.14, 13.907], [3.688, 2.204, 18.375], [9.129, 3.002, 14.506]]}, "structure_after_r2SCAN": {"cell_angstrom": [10.5, 10.5, 29.0], "elements": "Si O Si Si Si O O Si O O Si O O O O O Si O Si O O O O Si O Si Si O O O O Si O O O Si Si Si O O O Si Si Si Si O Si O O O O O O Si O O Si O O O O O O O O O Si O O Si O O Hf Hf O O O O Hf O Hf O O O O O O O Hf O O O O Hf Hf O O O Hf Hf O O Hf Hf O O O Hf O O O O O O O Hf Hf O Hf O O O O O O O O Hf O Hf O Hf Hf O O Hf O Hf O Hf O Hf Hf O O Ca O Ca O O O O Ca Pr Pr O O O Pr O Ca Pr", "tags": "000101000001100001110101011000110100001110110110101011000011010011101011212221211122111211212222122122212211221122212211112211121211211221221111111111111111111111", "positions_angstrom": [[4.517, 4.554, 6.143], [3.075, 4.313, 6.837], [4.161, 9.939, 6.16], [8.218, 8.45, 15.011], [8.043, 7.101, 6.226], [4.244, 0.526, 10.187], [4.951, 3.144, 5.487], [3.866, 0.668, 8.641], [1.1, 3.578, 8.503], [8.564, 9.489, 8.592], [5.426, 1.963, 6.504], [7.715, 0.433, 10.711], [0.504, 1.763, 13.321], [9.339, 2.092, 8.232], [1.422, 2.11, 6.396], [8.844, 5.83, 5.63], [1.598, 0.598, 6.977], [7.095, 8.272, 10.532], [4.472, 1.008, 11.746], [9.431, 9.052, 11.071], [9.036, 8.365, 6.288], [3.101, 6.545, 11.553], [6.899, 2.22, 7.069], [6.794, 6.694, 10.86], [2.257, 0.732, 8.455], [4.269, 6.578, 12.768], [8.134, 9.492, 10.137], [7.51, 6.721, 7.724], [4.508, 1.939, 7.858], [8.569, 0.456, 6.335], [1.547, 6.547, 16.36], [0.538, 8.979, 11.207], [5.689, 4.797, 7.25], [1.263, 7.984, 10.102], [2.621, 10.382, 5.941], [6.006, 6.187, 8.022], [9.541, 4.578, 6.345], [8.461, 1.982, 6.85], [4.849, 10.156, 15.126], [5.964, 6.036, 9.613], [8.208, 5.863, 11.043], [9.264, 9.726, 7.124], [1.558, 6.851, 11.286], [6.274, 5.017, 16.985], [1.624, 3.633, 6.95], [3.065, 1.24, 12.507], [1.588, 0.649, 12.906], [5.227, 0.574, 5.689], [9.064, 7.253, 14.459], [0.638, 4.596, 6.086], [0.477, 5.637, 11.214], [5.017, 7.252, 7.302], [1.088, -0.062, 11.473], [5.272, 9.317, 13.848], [9.304, 4.631, 7.979], [4.519, 5.859, 5.152], [5.155, 7.275, 5.675], [0.322, 10.137, 7.169], [0.912, 7.886, 12.416], [4.309, 8.08, 13.429], [6.736, 7.377, 5.291], [2.876, 8.825, 18.153], [4.384, 8.617, 5.254], [4.37, 9.854, 7.8], [9.21, 4.252, 12.84], [9.546, 3.674, 10.387], [9.529, 4.972, 11.488], [8.979, 3.137, 5.828], [9.161, 9.848, 14.74], [10.008, 3.449, 8.864], [6.34, 3.864, 18.252], [3.862, 2.28, 16.102], [4.412, 2.962, 22.464], [2.782, 4.704, 19.958], [9.655, 1.552, 21.979], [4.414, 1.59, 23.938], [2.664, 4.08, 22.162], [6.119, 8.359, 18.497], [0.913, 2.966, 22.459], [2.49, 3.657, 18.284], [6.14, 9.993, 19.811], [0.878, 3.776, 20.299], [6.16, 1.552, 21.978], [4.409, 6.85, 23.909], [0.777, 9.197, 16.542], [9.6, 3.481, 18.326], [7.86, 0.572, 20.086], [2.667, 9.337, 22.15], [6.188, 4.698, 20.166], [5.776, 6.432, 12.087], [7.912, 4.411, 23.982], [2.384, 6.41, 18.995], [4.408, 4.408, 23.984], [0.915, 8.22, 22.43], [6.16, 5.558, 23.548], [9.66, 4.077, 22.167], [0.914, 0.793, 20.141], [4.418, 9.646, 23.968], [9.665, 0.296, 23.556], [1.048, 7.571, 17.959], [6.16, 4.078, 22.172], [0.914, 4.411, 23.977], [7.915, 8.217, 22.434], [7.893, 2.017, 18.561], [0.911, 6.85, 23.902], [6.158, 6.805, 21.956], [5.379, -0.167, 12.534], [9.525, 4.756, 19.818], [6.169, 9.335, 22.153], [2.664, 6.81, 21.952], [2.494, 0.922, 18.312], [7.739, 5.877, 19.79], [7.909, 1.592, 23.94], [0.916, 9.648, 23.968], [0.914, 1.591, 23.929], [9.716, 10.054, 20.108], [4.416, 8.218, 22.432], [7.909, 6.851, 23.911], [9.628, 10.316, 16.743], [8.222, 1.605, 16.489], [4.318, 8.51, 20.352], [9.995, 6.376, 18.704], [9.656, 6.807, 21.953], [7.919, 9.647, 23.973], [5.998, 4.12, 15.692], [4.418, 3.423, 20.369], [9.659, 8.938, 18.391], [2.664, 5.558, 23.541], [7.993, 8.56, 20.314], [7.909, 2.964, 22.465], [11.04, 1.55, 16.477], [8.084, 7.496, 18.456], [9.662, 5.558, 23.543], [0.952, 8.705, 20.288], [4.616, 5.845, 19.901], [6.167, 0.296, 23.557], [2.668, 1.554, 21.977], [0.902, 2.178, 18.529], [9.664, 9.335, 22.151], [2.667, 0.296, 23.554], [8.049, 8.702, 16.601], [2.63, 10.071, 19.908], [4.283, 7.404, 18.665], [7.497, 6.03, 17.122], [4.422, 0.465, 20.066], [0.733, 7.914, 14.685], [4.866, 5.897, 17.225], [6.05, 1.769, 15.506], [9.648, 0.928, 18.507], [6.842, 8.783, 14.077], [7.731, 1.831, 13.613], [7.896, 3.336, 20.326], [8.11, -0.213, 12.872], [7.427, 2.721, 11.63], [2.72, 0.2, 16.084], [6.24, 0.9, 18.204], [3.834, 5.501, 13.832], [5.285, 2.379, 11.736], [3.439, 4.552, 15.888], [1.772, 10.025, 14.029], [4.37, 2.148, 18.476], [9.552, 2.726, 14.785]]}, "notes_on_the_results": {"known_limit": "Where our DFT code holds a lanthanide's 4f shell in the core, it uses pslibrary's PAW files with an added f projector. That projector was set by agreement with VASP, so a repeat in VASP isn't wholly independent. "}, "run_times": ["melt and quench of 2 cells with the learned potential PET-MAD, 64 runs (162 atoms): 2,072 to 5,404 s each on 4 vCPUs (AMD EPYC, Intel Xeon).", "r²SCAN relaxation in our DFT code, 126 runs (162 atoms): 146 to 1,388 s each on 16 vCPUs (AMD EPYC, Intel Xeon).", "HSE06 single point in our DFT code, 4 runs (162 atoms): 453 to 1,267 s each on 16 vCPUs (AMD EPYC, Intel Xeon)."]}